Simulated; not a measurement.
{"series": "HCl splitting across Si–CH₃ in amorphous films", "what_changes": "the film", "about": "These values are gathered from the members' own records, and the series may have further members that aren't given here. A pair of members is compared in the methods that have both. The methods disagree on it if two put it in opposite orders, each by more than any stated margin, and it's otherwise too close to tell if one is within that margin. Signs are counted likewise. A percentage is null where the mean size is within the margin. Agreement between methods doesn't show that they're right.", "quantities": [{"quantity": "the lowest top over the free gas, in eV", "methods_and_checks": ["Plane-wave PAW DFT in VASP 6.6.1, at Γ, in periodic amorphous cells with no surface, which a learned potential quenched or annealed and DFT relaxed. The learned potential PET-MAD searched the bonds, and r²SCAN+rVV10 repeated a few. The other methods are single points at its structures. A molecule H–Y splits across a bond M–X, to give M–Y and X–H. It reacts, with no second one to help it, and energies have no zero-point term. A top is a path's highest saddle, and its barrier counts from the lowest minimum found before it, inside the film. A lowest value is among the few bonds that DFT repeated, and a typical one is a mean over about three near the potential's median. Energies over the free gas include the strain of making room in a cell of fixed volume, which a surface would spare, and which can outweigh the bonds' own energies in a dense film or for a large molecule. At a metal, Y usually ends among several cations, of which M is only one and needn't be the nearest, so a film's different bonds can give much the same products. In a silicate X may have no second Si, so that the reaction there cuts no bridge between two Si. These reactions missed our thin check against measurements: the lowest energies of reaction were about 1.1 eV (530%) too low, the measured ones lay between our lowest and typical ones, and one of three orders was wrong. In small molecules all four functionals put such tops about 0.2 eV (15%) under CCSD(T)'s, so their agreement doesn't bound the error. A typical value is also unsure by about 0.2 eV (11 to 27%), from the choice of bonds. In films with a metal, a harder search moved values by up to 0.4 eV (about half their size), and a large molecule's typical ones by far more."], "members": [{"member": "hydrogenated amorphous silicon carbide (SiC:H) with 42% H", "r²SCAN+rVV10": 0.9, "r²SCAN": 1.21, "rev-vdW-DF2": 0.86, "PBE0-D3(BJ)": 0.98}, {"member": "hydrogenated amorphous silicon carbonitride (SiCN:H) with 39% H", "note": "The path's stretches weren't all joined by saddles' own descents, so it may have a further hump.", "r²SCAN+rVV10": 0.57, "r²SCAN": 0.84, "rev-vdW-DF2": 0.58, "PBE0-D3(BJ)": 0.67}, {"member": "organosilicate glass (SiCOH) with one methyl group to each Si", "r²SCAN+rVV10": 1.15, "r²SCAN": 1.4, "rev-vdW-DF2": 1.15, "PBE0-D3(BJ)": 1.25}, {"member": "organosilicate glass (SiCOH) with one methyl group to three Si", "r²SCAN+rVV10": 1.49, "r²SCAN": 1.7, "rev-vdW-DF2": 1.47, "PBE0-D3(BJ)": 1.59}, {"member": "organosilicate glass (SiCOH) with two methyl groups to three Si", "r²SCAN+rVV10": 1.27, "r²SCAN": 1.49, "rev-vdW-DF2": 1.28, "PBE0-D3(BJ)": 1.35}, {"member": "porous organosilicate glass (SiCOH) with two methyl groups to three Si", "r²SCAN+rVV10": 1.42, "r²SCAN": 1.6, "rev-vdW-DF2": 1.43, "PBE0-D3(BJ)": 1.5}], "agreement": {"margin": 0.1, "all methods": {"on_each_member's_sign": {"agree": 6, "disagree": 0}, "on_each_pair's_order": {"agree": 13, "disagree": 0, "too_close_to_tell": 2}}, "r²SCAN against r²SCAN+rVV10": {"on_each_member's_sign": {"agree": 6, "disagree": 0}, "on_each_pair's_order": {"agree": 13, "disagree": 0, "too_close_to_tell": 2}, "mean_difference": 0.24, "mean_absolute_difference_as_percent_of_the_mean_size": 21.2, "mean_absolute_difference_in_changes_between_members_as_percent_of_their_mean_size": 13.7}, "rev-vdW-DF2 against r²SCAN+rVV10": {"on_each_member's_sign": {"agree": 6, "disagree": 0}, "on_each_pair's_order": {"agree": 14, "disagree": 0, "too_close_to_tell": 1}, "mean_difference": -0.005, "mean_absolute_difference_as_percent_of_the_mean_size": 1.3, "mean_absolute_difference_in_changes_between_members_as_percent_of_their_mean_size": 5.6}, "PBE0-D3(BJ) against r²SCAN+rVV10": {"on_each_member's_sign": {"agree": 6, "disagree": 0}, "on_each_pair's_order": {"agree": 13, "disagree": 0, "too_close_to_tell": 2}, "mean_difference": 0.09, "mean_absolute_difference_as_percent_of_the_mean_size": 7.9, "mean_absolute_difference_in_changes_between_members_as_percent_of_their_mean_size": 2.9}}}, {"quantity": "the barrier at the bond with the lowest top, in eV", "methods_and_checks": ["Plane-wave PAW DFT in VASP 6.6.1, at Γ, in periodic amorphous cells with no surface, which a learned potential quenched or annealed and DFT relaxed. The learned potential PET-MAD searched the bonds, and r²SCAN+rVV10 repeated a few. The other methods are single points at its structures. A molecule H–Y splits across a bond M–X, to give M–Y and X–H. It reacts, with no second one to help it, and energies have no zero-point term. A top is a path's highest saddle, and its barrier counts from the lowest minimum found before it, inside the film. A lowest value is among the few bonds that DFT repeated, and a typical one is a mean over about three near the potential's median. Energies over the free gas include the strain of making room in a cell of fixed volume, which a surface would spare, and which can outweigh the bonds' own energies in a dense film or for a large molecule. At a metal, Y usually ends among several cations, of which M is only one and needn't be the nearest, so a film's different bonds can give much the same products. In a silicate X may have no second Si, so that the reaction there cuts no bridge between two Si. These reactions missed our thin check against measurements: the lowest energies of reaction were about 1.1 eV (530%) too low, the measured ones lay between our lowest and typical ones, and one of three orders was wrong. In small molecules all four functionals put such tops about 0.2 eV (15%) under CCSD(T)'s, so their agreement doesn't bound the error. A typical value is also unsure by about 0.2 eV (11 to 27%), from the choice of bonds. In films with a metal, a harder search moved values by up to 0.4 eV (about half their size), and a large molecule's typical ones by far more."], "members": [{"member": "hydrogenated amorphous silicon carbide (SiC:H) with 42% H", "r²SCAN+rVV10": 1.08, "r²SCAN": 1.11, "rev-vdW-DF2": 0.98, "PBE0-D3(BJ)": 1.17}, {"member": "hydrogenated amorphous silicon carbonitride (SiCN:H) with 39% H", "note": "The path's stretches weren't all joined by saddles' own descents, so it may have a further hump.", "r²SCAN+rVV10": 0.96, "r²SCAN": 0.96, "rev-vdW-DF2": 0.93, "PBE0-D3(BJ)": 1.06}, {"member": "organosilicate glass (SiCOH) with one methyl group to each Si", "r²SCAN+rVV10": 1.5, "r²SCAN": 1.52, "rev-vdW-DF2": 1.48, "PBE0-D3(BJ)": 1.59}, {"member": "organosilicate glass (SiCOH) with one methyl group to three Si", "r²SCAN+rVV10": 1.95, "r²SCAN": 1.94, "rev-vdW-DF2": 1.89, "PBE0-D3(BJ)": 2.02}, {"member": "organosilicate glass (SiCOH) with two methyl groups to three Si", "r²SCAN+rVV10": 1.64, "r²SCAN": 1.65, "rev-vdW-DF2": 1.64, "PBE0-D3(BJ)": 1.7}, {"member": "porous organosilicate glass (SiCOH) with two methyl groups to three Si", "r²SCAN+rVV10": 1.84, "r²SCAN": 1.85, "rev-vdW-DF2": 1.86, "PBE0-D3(BJ)": 1.93}], "agreement": {"margin": 0.1, "all methods": {"on_each_member's_sign": {"agree": 6, "disagree": 0}, "on_each_pair's_order": {"agree": 13, "disagree": 0, "too_close_to_tell": 2}}, "r²SCAN against r²SCAN+rVV10": {"on_each_member's_sign": {"agree": 6, "disagree": 0}, "on_each_pair's_order": {"agree": 14, "disagree": 0, "too_close_to_tell": 1}, "mean_difference": 0.01, "mean_absolute_difference_as_percent_of_the_mean_size": 0.9, "mean_absolute_difference_in_changes_between_members_as_percent_of_their_mean_size": 3.5}, "rev-vdW-DF2 against r²SCAN+rVV10": {"on_each_member's_sign": {"agree": 6, "disagree": 0}, "on_each_pair's_order": {"agree": 13, "disagree": 0, "too_close_to_tell": 2}, "mean_difference": -0.0317, "mean_absolute_difference_as_percent_of_the_mean_size": 2.6, "mean_absolute_difference_in_changes_between_members_as_percent_of_their_mean_size": 10.7}, "PBE0-D3(BJ) against r²SCAN+rVV10": {"on_each_member's_sign": {"agree": 6, "disagree": 0}, "on_each_pair's_order": {"agree": 14, "disagree": 0, "too_close_to_tell": 1}, "mean_difference": 0.0833, "mean_absolute_difference_as_percent_of_the_mean_size": 5.6, "mean_absolute_difference_in_changes_between_members_as_percent_of_their_mean_size": 3.5}}}, {"quantity": "the lowest energy of reaction, in eV", "methods_and_checks": ["Plane-wave PAW DFT in VASP 6.6.1, at Γ, in periodic amorphous cells with no surface, which a learned potential quenched or annealed and DFT relaxed. The learned potential PET-MAD searched the bonds, and r²SCAN+rVV10 repeated a few. The other methods are single points at its structures. A molecule H–Y splits across a bond M–X, to give M–Y and X–H. It reacts, with no second one to help it, and energies have no zero-point term. A top is a path's highest saddle, and its barrier counts from the lowest minimum found before it, inside the film. A lowest value is among the few bonds that DFT repeated, and a typical one is a mean over about three near the potential's median. Energies over the free gas include the strain of making room in a cell of fixed volume, which a surface would spare, and which can outweigh the bonds' own energies in a dense film or for a large molecule. At a metal, Y usually ends among several cations, of which M is only one and needn't be the nearest, so a film's different bonds can give much the same products. In a silicate X may have no second Si, so that the reaction there cuts no bridge between two Si. These reactions missed our thin check against measurements: the lowest energies of reaction were about 1.1 eV (530%) too low, the measured ones lay between our lowest and typical ones, and one of three orders was wrong. In small molecules all four functionals put such tops about 0.2 eV (15%) under CCSD(T)'s, so their agreement doesn't bound the error. A typical value is also unsure by about 0.2 eV (11 to 27%), from the choice of bonds. In films with a metal, a harder search moved values by up to 0.4 eV (about half their size), and a large molecule's typical ones by far more."], "members": [{"member": "hydrogenated amorphous silicon carbide (SiC:H) with 42% H", "r²SCAN+rVV10": -1.36, "r²SCAN": -1.37, "rev-vdW-DF2": -1.31, "PBE0-D3(BJ)": -1.32}, {"member": "hydrogenated amorphous silicon carbonitride (SiCN:H) with 39% H", "r²SCAN+rVV10": -1.34, "r²SCAN": -1.35, "rev-vdW-DF2": -1.27, "PBE0-D3(BJ)": -1.3}, {"member": "organosilicate glass (SiCOH) with one methyl group to each Si", "r²SCAN+rVV10": -1.25, "r²SCAN": -1.25, "rev-vdW-DF2": -1.18, "PBE0-D3(BJ)": -1.19}, {"member": "organosilicate glass (SiCOH) with one methyl group to three Si", "r²SCAN+rVV10": -1.03, "r²SCAN": -1.04, "rev-vdW-DF2": -0.95, "PBE0-D3(BJ)": -0.98}, {"member": "organosilicate glass (SiCOH) with two methyl groups to three Si", "r²SCAN+rVV10": -1.14, "r²SCAN": -1.15, "rev-vdW-DF2": -1.06, "PBE0-D3(BJ)": -1.09}, {"member": "porous organosilicate glass (SiCOH) with two methyl groups to three Si", "r²SCAN+rVV10": -1.11, "r²SCAN": -1.12, "rev-vdW-DF2": -1.03, "PBE0-D3(BJ)": -1.05}], "agreement": {"margin": 0.1, "all methods": {"on_each_member's_sign": {"agree": 6, "disagree": 0}, "on_each_pair's_order": {"agree": 10, "disagree": 0, "too_close_to_tell": 5}}, "r²SCAN against r²SCAN+rVV10": {"on_each_member's_sign": {"agree": 6, "disagree": 0}, "on_each_pair's_order": {"agree": 10, "disagree": 0, "too_close_to_tell": 5}, "mean_difference": -0.00833, "mean_absolute_difference_as_percent_of_the_mean_size": 0.7, "mean_absolute_difference_in_changes_between_members_as_percent_of_their_mean_size": 2.0}, "rev-vdW-DF2 against r²SCAN+rVV10": {"on_each_member's_sign": {"agree": 6, "disagree": 0}, "on_each_pair's_order": {"agree": 11, "disagree": 0, "too_close_to_tell": 4}, "mean_difference": 0.0717, "mean_absolute_difference_as_percent_of_the_mean_size": 5.9, "mean_absolute_difference_in_changes_between_members_as_percent_of_their_mean_size": 7.8}, "PBE0-D3(BJ) against r²SCAN+rVV10": {"on_each_member's_sign": {"agree": 6, "disagree": 0}, "on_each_pair's_order": {"agree": 10, "disagree": 0, "too_close_to_tell": 5}, "mean_difference": 0.05, "mean_absolute_difference_as_percent_of_the_mean_size": 4.1, "mean_absolute_difference_in_changes_between_members_as_percent_of_their_mean_size": 6.5}}}, {"quantity": "a typical top over the free gas, in eV", "methods_and_checks": ["Plane-wave PAW DFT in VASP 6.6.1, at Γ, in periodic amorphous cells with no surface, which a learned potential quenched or annealed and DFT relaxed. The learned potential PET-MAD searched the bonds, and r²SCAN+rVV10 repeated a few. The other methods are single points at its structures. A molecule H–Y splits across a bond M–X, to give M–Y and X–H. It reacts, with no second one to help it, and energies have no zero-point term. A top is a path's highest saddle, and its barrier counts from the lowest minimum found before it, inside the film. A lowest value is among the few bonds that DFT repeated, and a typical one is a mean over about three near the potential's median. Energies over the free gas include the strain of making room in a cell of fixed volume, which a surface would spare, and which can outweigh the bonds' own energies in a dense film or for a large molecule. At a metal, Y usually ends among several cations, of which M is only one and needn't be the nearest, so a film's different bonds can give much the same products. In a silicate X may have no second Si, so that the reaction there cuts no bridge between two Si. These reactions missed our thin check against measurements: the lowest energies of reaction were about 1.1 eV (530%) too low, the measured ones lay between our lowest and typical ones, and one of three orders was wrong. In small molecules all four functionals put such tops about 0.2 eV (15%) under CCSD(T)'s, so their agreement doesn't bound the error. A typical value is also unsure by about 0.2 eV (11 to 27%), from the choice of bonds. In films with a metal, a harder search moved values by up to 0.4 eV (about half their size), and a large molecule's typical ones by far more."], "members": [{"member": "hydrogenated amorphous silicon carbide (SiC:H) with 42% H", "note": "It's over 3 bonds. A doubt at one of them: The path's stretches weren't all joined by saddles' own descents, so it may have a further hump.", "r²SCAN+rVV10": 1.37, "r²SCAN": 1.68, "rev-vdW-DF2": 1.35, "PBE0-D3(BJ)": 1.33}, {"member": "hydrogenated amorphous silicon carbonitride (SiCN:H) with 39% H", "note": "It's over 3 bonds. The potential found a path of this reaction's own at only 12 of 20 random bonds. A doubt at one of them: The path's stretches weren't all joined by saddles' own descents, so it may have a further hump. A doubt at one of them: The path's stretches weren't all joined by saddles' own descents, so it may have a further hump. A doubt at one of them: The path's stretches weren't all joined by saddles' own descents, so it may have a further hump.", "r²SCAN+rVV10": 1.18, "r²SCAN": 1.46, "rev-vdW-DF2": 1.16, "PBE0-D3(BJ)": 1.26}, {"member": "organosilicate glass (SiCOH) with one methyl group to each Si", "note": "It's over 3 bonds.", "r²SCAN+rVV10": 1.6, "r²SCAN": 1.85, "rev-vdW-DF2": 1.62, "PBE0-D3(BJ)": 1.72}, {"member": "organosilicate glass (SiCOH) with one methyl group to three Si", "note": "It's over 3 bonds.", "r²SCAN+rVV10": 1.71, "r²SCAN": 1.96, "rev-vdW-DF2": 1.74, "PBE0-D3(BJ)": 1.82}, {"member": "organosilicate glass (SiCOH) with two methyl groups to three Si", "note": "It's over 3 bonds.", "r²SCAN+rVV10": 1.62, "r²SCAN": 1.88, "rev-vdW-DF2": 1.68, "PBE0-D3(BJ)": 1.73}, {"member": "porous organosilicate glass (SiCOH) with two methyl groups to three Si", "note": "It's over 3 bonds.", "r²SCAN+rVV10": 1.64, "r²SCAN": 1.83, "rev-vdW-DF2": 1.65, "PBE0-D3(BJ)": 1.73}], "agreement": {"margin": 0.1, "all methods": {"on_each_member's_sign": {"agree": 6, "disagree": 0}, "on_each_pair's_order": {"agree": 8, "disagree": 0, "too_close_to_tell": 7}}, "r²SCAN against r²SCAN+rVV10": {"on_each_member's_sign": {"agree": 6, "disagree": 0}, "on_each_pair's_order": {"agree": 10, "disagree": 0, "too_close_to_tell": 5}, "mean_difference": 0.257, "mean_absolute_difference_as_percent_of_the_mean_size": 16.9, "mean_absolute_difference_in_changes_between_members_as_percent_of_their_mean_size": 20.1}, "rev-vdW-DF2 against r²SCAN+rVV10": {"on_each_member's_sign": {"agree": 6, "disagree": 0}, "on_each_pair's_order": {"agree": 10, "disagree": 0, "too_close_to_tell": 5}, "mean_difference": 0.0133, "mean_absolute_difference_as_percent_of_the_mean_size": 1.8, "mean_absolute_difference_in_changes_between_members_as_percent_of_their_mean_size": 16.1}, "PBE0-D3(BJ) against r²SCAN+rVV10": {"on_each_member's_sign": {"agree": 6, "disagree": 0}, "on_each_pair's_order": {"agree": 8, "disagree": 0, "too_close_to_tell": 7}, "mean_difference": 0.0783, "mean_absolute_difference_as_percent_of_the_mean_size": 6.0, "mean_absolute_difference_in_changes_between_members_as_percent_of_their_mean_size": 26.1}}}, {"quantity": "a typical barrier, in eV", "methods_and_checks": ["Plane-wave PAW DFT in VASP 6.6.1, at Γ, in periodic amorphous cells with no surface, which a learned potential quenched or annealed and DFT relaxed. The learned potential PET-MAD searched the bonds, and r²SCAN+rVV10 repeated a few. The other methods are single points at its structures. A molecule H–Y splits across a bond M–X, to give M–Y and X–H. It reacts, with no second one to help it, and energies have no zero-point term. A top is a path's highest saddle, and its barrier counts from the lowest minimum found before it, inside the film. A lowest value is among the few bonds that DFT repeated, and a typical one is a mean over about three near the potential's median. Energies over the free gas include the strain of making room in a cell of fixed volume, which a surface would spare, and which can outweigh the bonds' own energies in a dense film or for a large molecule. At a metal, Y usually ends among several cations, of which M is only one and needn't be the nearest, so a film's different bonds can give much the same products. In a silicate X may have no second Si, so that the reaction there cuts no bridge between two Si. These reactions missed our thin check against measurements: the lowest energies of reaction were about 1.1 eV (530%) too low, the measured ones lay between our lowest and typical ones, and one of three orders was wrong. In small molecules all four functionals put such tops about 0.2 eV (15%) under CCSD(T)'s, so their agreement doesn't bound the error. A typical value is also unsure by about 0.2 eV (11 to 27%), from the choice of bonds. In films with a metal, a harder search moved values by up to 0.4 eV (about half their size), and a large molecule's typical ones by far more."], "members": [{"member": "hydrogenated amorphous silicon carbide (SiC:H) with 42% H", "note": "It's over 3 bonds. A doubt at one of them: The path's stretches weren't all joined by saddles' own descents, so it may have a further hump.", "r²SCAN+rVV10": 1.22, "r²SCAN": 1.24, "rev-vdW-DF2": 1.16, "PBE0-D3(BJ)": 1.24}, {"member": "hydrogenated amorphous silicon carbonitride (SiCN:H) with 39% H", "note": "It's over 3 bonds. The potential found a path of this reaction's own at only 12 of 20 random bonds. A doubt at one of them: The path's stretches weren't all joined by saddles' own descents, so it may have a further hump. A doubt at one of them: The path's stretches weren't all joined by saddles' own descents, so it may have a further hump. A doubt at one of them: The path's stretches weren't all joined by saddles' own descents, so it may have a further hump.", "r²SCAN+rVV10": 1.69, "r²SCAN": 1.7, "rev-vdW-DF2": 1.64, "PBE0-D3(BJ)": 1.79}, {"member": "organosilicate glass (SiCOH) with one methyl group to each Si", "note": "It's over 3 bonds.", "r²SCAN+rVV10": 2.08, "r²SCAN": 2.1, "rev-vdW-DF2": 2.09, "PBE0-D3(BJ)": 2.18}, {"member": "organosilicate glass (SiCOH) with one methyl group to three Si", "note": "It's over 3 bonds.", "r²SCAN+rVV10": 1.96, "r²SCAN": 1.98, "rev-vdW-DF2": 1.95, "PBE0-D3(BJ)": 2.06}, {"member": "organosilicate glass (SiCOH) with two methyl groups to three Si", "note": "It's over 3 bonds.", "r²SCAN+rVV10": 1.84, "r²SCAN": 1.87, "rev-vdW-DF2": 1.84, "PBE0-D3(BJ)": 1.91}, {"member": "porous organosilicate glass (SiCOH) with two methyl groups to three Si", "note": "It's over 3 bonds.", "r²SCAN+rVV10": 2.01, "r²SCAN": 2.03, "rev-vdW-DF2": 2.0, "PBE0-D3(BJ)": 2.09}], "agreement": {"margin": 0.1, "all methods": {"on_each_member's_sign": {"agree": 6, "disagree": 0}, "on_each_pair's_order": {"agree": 13, "disagree": 0, "too_close_to_tell": 2}}, "r²SCAN against r²SCAN+rVV10": {"on_each_member's_sign": {"agree": 6, "disagree": 0}, "on_each_pair's_order": {"agree": 13, "disagree": 0, "too_close_to_tell": 2}, "mean_difference": 0.02, "mean_absolute_difference_as_percent_of_the_mean_size": 1.1, "mean_absolute_difference_in_changes_between_members_as_percent_of_their_mean_size": 1.9}, "rev-vdW-DF2 against r²SCAN+rVV10": {"on_each_member's_sign": {"agree": 6, "disagree": 0}, "on_each_pair's_order": {"agree": 13, "disagree": 0, "too_close_to_tell": 2}, "mean_difference": -0.02, "mean_absolute_difference_as_percent_of_the_mean_size": 1.3, "mean_absolute_difference_in_changes_between_members_as_percent_of_their_mean_size": 9.3}, "PBE0-D3(BJ) against r²SCAN+rVV10": {"on_each_member's_sign": {"agree": 6, "disagree": 0}, "on_each_pair's_order": {"agree": 13, "disagree": 0, "too_close_to_tell": 2}, "mean_difference": 0.0783, "mean_absolute_difference_as_percent_of_the_mean_size": 4.4, "mean_absolute_difference_in_changes_between_members_as_percent_of_their_mean_size": 9.5}}}, {"quantity": "a typical energy of reaction, in eV", "methods_and_checks": ["Plane-wave PAW DFT in VASP 6.6.1, at Γ, in periodic amorphous cells with no surface, which a learned potential quenched or annealed and DFT relaxed. The learned potential PET-MAD searched the bonds, and r²SCAN+rVV10 repeated a few. The other methods are single points at its structures. A molecule H–Y splits across a bond M–X, to give M–Y and X–H. It reacts, with no second one to help it, and energies have no zero-point term. A top is a path's highest saddle, and its barrier counts from the lowest minimum found before it, inside the film. A lowest value is among the few bonds that DFT repeated, and a typical one is a mean over about three near the potential's median. Energies over the free gas include the strain of making room in a cell of fixed volume, which a surface would spare, and which can outweigh the bonds' own energies in a dense film or for a large molecule. At a metal, Y usually ends among several cations, of which M is only one and needn't be the nearest, so a film's different bonds can give much the same products. In a silicate X may have no second Si, so that the reaction there cuts no bridge between two Si. These reactions missed our thin check against measurements: the lowest energies of reaction were about 1.1 eV (530%) too low, the measured ones lay between our lowest and typical ones, and one of three orders was wrong. In small molecules all four functionals put such tops about 0.2 eV (15%) under CCSD(T)'s, so their agreement doesn't bound the error. A typical value is also unsure by about 0.2 eV (11 to 27%), from the choice of bonds. In films with a metal, a harder search moved values by up to 0.4 eV (about half their size), and a large molecule's typical ones by far more."], "members": [{"member": "hydrogenated amorphous silicon carbide (SiC:H) with 42% H", "note": "It's over 3 bonds.", "r²SCAN+rVV10": -1.29, "r²SCAN": -1.3, "rev-vdW-DF2": -1.25, "PBE0-D3(BJ)": -1.25}, {"member": "hydrogenated amorphous silicon carbonitride (SiCN:H) with 39% H", "note": "It's over 3 bonds. The potential found a path of this reaction's own at only 12 of 20 random bonds.", "r²SCAN+rVV10": -1.28, "r²SCAN": -1.29, "rev-vdW-DF2": -1.23, "PBE0-D3(BJ)": -1.24}, {"member": "organosilicate glass (SiCOH) with one methyl group to each Si", "note": "It's over 3 bonds.", "r²SCAN+rVV10": -1.11, "r²SCAN": -1.12, "rev-vdW-DF2": -1.04, "PBE0-D3(BJ)": -1.05}, {"member": "organosilicate glass (SiCOH) with one methyl group to three Si", "note": "It's over 3 bonds.", "r²SCAN+rVV10": -1.0, "r²SCAN": -1.01, "rev-vdW-DF2": -0.92, "PBE0-D3(BJ)": -0.95}, {"member": "organosilicate glass (SiCOH) with two methyl groups to three Si", "note": "It's over 3 bonds.", "r²SCAN+rVV10": -1.07, "r²SCAN": -1.08, "rev-vdW-DF2": -1.0, "PBE0-D3(BJ)": -1.02}, {"member": "porous organosilicate glass (SiCOH) with two methyl groups to three Si", "note": "It's over 3 bonds.", "r²SCAN+rVV10": -1.02, "r²SCAN": -1.03, "rev-vdW-DF2": -0.94, "PBE0-D3(BJ)": -0.97}], "agreement": {"margin": 0.1, "all methods": {"on_each_member's_sign": {"agree": 6, "disagree": 0}, "on_each_pair's_order": {"agree": 8, "disagree": 0, "too_close_to_tell": 7}}, "r²SCAN against r²SCAN+rVV10": {"on_each_member's_sign": {"agree": 6, "disagree": 0}, "on_each_pair's_order": {"agree": 9, "disagree": 0, "too_close_to_tell": 6}, "mean_difference": -0.01, "mean_absolute_difference_as_percent_of_the_mean_size": 0.9, "mean_absolute_difference_in_changes_between_members_as_percent_of_their_mean_size": 0.0}, "rev-vdW-DF2 against r²SCAN+rVV10": {"on_each_member's_sign": {"agree": 6, "disagree": 0}, "on_each_pair's_order": {"agree": 9, "disagree": 0, "too_close_to_tell": 6}, "mean_difference": 0.065, "mean_absolute_difference_as_percent_of_the_mean_size": 5.8, "mean_absolute_difference_in_changes_between_members_as_percent_of_their_mean_size": 12.8}, "PBE0-D3(BJ) against r²SCAN+rVV10": {"on_each_member's_sign": {"agree": 6, "disagree": 0}, "on_each_pair's_order": {"agree": 8, "disagree": 0, "too_close_to_tell": 7}, "mean_difference": 0.0483, "mean_absolute_difference_as_percent_of_the_mean_size": 4.3, "mean_absolute_difference_in_changes_between_members_as_percent_of_their_mean_size": 5.7}}}]}